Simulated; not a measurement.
{"formula": "C32H30Ag2N4O8", "space_group": "P-1", "property": "Bader charges", "method": {"name": "r²SCAN+rVV10, with Bader's analysis of the density", "program": "our DFT code", "known_error": "In our tests on over 100 crystals, our DFT code's and VASP's mean charges of an element differed by 0.01 e in the median, and by about 0.3 e at most, in perchlorates, where our DFT code's match a calculation with all the electrons."}, "notes": ["Sites are numbered by element in the order of the structure's list, and are given only where an element's atoms differ by 0.05 e or more.", "A Bader charge is not an oxidation state: in a salt it's usually smaller, and in an alloy it also counts how the atoms share the space.", "Our own script averages the atoms' charges, and gives any maximum of the density on a bond between two like atoms of a non-metal or metalloid to those atoms.", "The remaining notes are on the crystal's structure and ground state.", "r²SCAN+rVV10 puts Cu's and Ag's filled d levels too high, so such a compound's gap is typically 0.6 to 1.1 eV too narrow, and can close."], "values": {"mean_charges_e": {"Ag": 0.64, "C": 0.22, "O": -1.27, "N": -1.3, "H": 0.24}, "charges_of_unlike_sites_e": {"C1": -0.03, "C2": 0.53, "C3": -0.02, "C4": 0.54, "C5": 1.75, "C6": -0.01, "C7": -0.01, "C8": -0.06, "C9": 0.54, "C10": -0.02, "C11": 0.53, "C12": -0.03, "C13": -0.06, "C14": -0.04, "C15": -0.05, "C16": -0.04, "H1": 0.63, "H2": 0.62, "H3": 0.06, "H4": 0.14, "H5": 0.07, "H6": 0.14, "H7": 0.04, "H8": 0.1, "H9": 0.61, "H10": 0.12, "H11": 0.07, "H12": 0.08, "H13": 0.13, "H14": 0.09, "H15": 0.63}, "mean_basin_volumes_Å3": {"Ag": 22.9, "C": 9.9, "O": 17.3, "N": 12.8, "H": 4.6}}, "structure": {"cell": {"a": 6.877, "b": 9.302, "c": 11.355, "alpha": 89.28, "beta": 95.56, "gamma": 107.85}, "sites": [["Ag", "2i", 0.2567, 0.4823, 0.458], ["C", "2i", 0.1363, 0.3515, 0.0803], ["C", "2i", 0.1428, 0.3523, 0.2026], ["C", "2i", 0.1439, 0.3557, 0.8208], ["C", "2i", 0.1493, 0.3623, 0.6995], ["C", "2i", 0.2439, 0.9677, 0.3063], ["C", "2i", 0.2346, 0.4856, 0.891], ["C", "2i", 0.2373, 0.4819, 0.0213], ["C", "2i", 0.2854, 0.9926, 0.0903], ["C", "2i", 0.324, 0.6168, 0.7101], ["C", "2i", 0.3255, 0.6186, 0.8319], ["C", "2i", 0.3438, 0.601, 0.2139], ["C", "2i", 0.3429, 0.6086, 0.0923], ["C", "2i", 0.3073, 0.0055, 0.8735], ["C", "2i", 0.3725, 0.983, 0.2036], ["C", "2i", 0.3955, 0.9995, 0.9907], ["C", "2i", 0.4205, 0.0152, 0.779], ["O", "2i", 0.0086, 0.1696, 0.4524], ["O", "2i", 0.0757, 0.995, 0.2859], ["O", "2i", 0.3097, 0.9261, 0.4041], ["O", "2i", 0.4352, 0.2446, 0.5295], ["N", "2i", 0.2379, 0.4906, 0.6443], ["N", "2i", 0.245, 0.4753, 0.2691], ["H", "2i", 0.0116, 0.0892, 0.3977], ["H", "2i", 0.1081, 0.8729, 0.5007], ["H", "2i", 0.048, 0.2485, 0.0327], ["H", "2i", 0.0648, 0.2524, 0.2496], ["H", "2i", 0.071, 0.247, 0.8577], ["H", "2i", 0.0835, 0.2617, 0.6447], ["H", "2i", 0.1279, 0.9946, 0.078], ["H", "2i", 0.1482, 1.0026, 0.8568], ["H", "2i", 0.2888, 0.1965, 0.5082], ["H", "2i", 0.3953, 0.7179, 0.6622], ["H", "2i", 0.3981, 0.7249, 0.8787], ["H", "2i", 0.4284, 0.714, 0.0551], ["H", "2i", 0.428, 0.6968, 0.271], ["H", "2i", 0.3513, 0.0208, 0.6898], ["H", "2i", 0.5004, 0.8351, 0.4567]], "relaxed_in": "r²SCAN+rVV10", "starting_structure": "a measured one from the Crystallography Open Database"}, "ground_state": {"method": "r²SCAN+rVV10", "program": "our DFT code", "energy_above_hull_meV_per_atom": 186, "magnetic_order": "none"}, "notes_on_the_results": {"notes": ["The remaining notes are on the crystal's structure and ground state.", "Its volume ends 7% smaller than in the measured structure from which it began. The calculation leaves out thermal and zero-point expansion."]}, "run_times": {"this_property": ["Our DFT code, r²SCAN+rVV10 single point with Bader charges (76 atoms, 72 k-points): 59 s on 16 vCPUs (AMD EPYC)."]}}